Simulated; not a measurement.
{"formula": "Sr3Au11", "space_group": "Immm", "property": "Bader charges", "method": {"name": "r²SCAN, with Bader's analysis of the density", "program": "our DFT code", "known_error": "In our tests on over 100 crystals, our DFT code's and VASP's mean charges of an element differed by 0.01 e in the median, and by about 0.3 e at most, in perchlorates, where our DFT code's match a calculation with all the electrons."}, "notes": ["Sites are numbered by element in the order of the structure's list, and are given only where an element's atoms differ by 0.05 e or more.", "A Bader charge is not an oxidation state: in a salt it's usually smaller, and in an alloy it also counts how the atoms share the space.", "Our own script averages the atoms' charges, and gives any maximum of the density on a bond between two like atoms of a non-metal or metalloid to those atoms.", "Electrons between the atoms, as in an electride, count as an atom's unless the density has a maximum there.", "The values leave out spin–orbit coupling."], "structure": {"cell": {"a": 4.572, "b": 9.992, "c": 13.664}, "sites": [["Sr", "2a", 0, 0, 0], ["Sr", "4i", 0, 0, 0.3058], ["Au", "2d", 0.5, 0, 0.5], ["Au", "4h", 0, 0.1965, 0.5], ["Au", "8l", 0, 0.2786, 0.1248], ["Au", "8l", 0, 0.3643, 0.33]], "relaxed_in": "r²SCAN", "starting_structure": "a calculated one from the Alexandria database"}, "values": {"mean_charges_e": {"Sr": 1.49, "Au": -0.41}, "charges_of_unlike_sites_e": {"Au1": -0.27, "Au2": -0.29, "Au3": -0.4, "Au4": -0.51}, "mean_basin_volumes_Å3": {"Sr": 18.3, "Au": 23.4}}, "ground_state": {"method": "r²SCAN", "program": "our DFT code", "energy_above_hull_meV_per_atom": 12, "magnetic_order": "none"}, "run_times": {"this_property": ["Our DFT code, r²SCAN single point with Bader charges (14 atoms, 288 k-points): 17 s on 16 vCPUs (AMD EPYC)."]}}